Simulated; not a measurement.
{"series": "On the (111) face of a fluorite difluoride, a metal atom takes 2 I in exchange for the surface's halide", "what_changes": "the compound", "about": "These values are gathered from the members' own records, and the series may have further members that aren't given here. A pair of members is compared in the methods that have both. The methods disagree on it if two put it in opposite orders, each by more than any stated margin, and it's otherwise too close to tell if one is within that margin. Signs are counted likewise. A percentage is null where the mean size is within the margin. Agreement between methods doesn't show that they're right.", "quantities": [{"quantity": "the energy to take up the last ligand from its acid, in eV", "methods_and_checks": ["A model of a step in thermal atomic layer etching. Materials and reagents are varied systematically, so this pair needn't be a known or workable etch. Each value is the energy of its equation's right side less the left, so a large positive one is a very unfavourable step. What isn't in square brackets is a gas. Each gas is the one written molecule, though some would condense or form dimers, as those of Al and Ga do strongly. Plane-wave PAW DFT, with no zero-point terms. Learned potentials proposed the structures, r²SCAN+rVV10 converged them, and any other method is a single point on those. RPBE has no dispersion term, so can put a state that dispersion binds, as it does a large adsorbed molecule, far too high. This sort missed our check against the temperatures at which chlorosilanes and TiCl₄ begin to etch fluoride powders, which tests only an order. Over 17 cases, the energy of an atom's whole removal from one flat face in r²SCAN+rVV10 put 28 of 38 like pairs (74%) in the measured order, where the mark was 75% and chance gives 50%. Those cases rest on seven slabs, and no other ligand or sort of surface was tested. With two or more ligands on the atom, one search alone can miss a far lower form. "], "members": [{"member": "BaF₂", "note": "[Ba with 1 I] + HI → [Ba with 2 I] + HF.", "r²SCAN+rVV10": -0.18, "HSE06-D3(BJ)": -0.46, "rev-vdW-DF2": -0.06, "RPBE": 0.09, "ωB97M-V": -0.24}, {"member": "CaF₂", "note": "[Ca with 1 I] + HI → [Ca with 2 I] + HF. By a learned potential, the surface with 2 I on its Ca atom and 2 F fewer is metastable by about 0.2 eV.", "r²SCAN+rVV10": 0.01, "HSE06-D3(BJ)": -0.27, "rev-vdW-DF2": 0.14, "RPBE": 0.33, "ωB97M-V": -0.03}, {"member": "CdF₂", "note": "[Cd with 1 I] + HI → [Cd with 2 I] + HF.", "r²SCAN+rVV10": -1.05, "HSE06-D3(BJ)": -1.35, "rev-vdW-DF2": -1.03, "RPBE": -0.7, "ωB97M-V": -1.05}, {"member": "PbF₂", "note": "[Pb with 1 I] + HI → [Pb with 2 I] + HF. With 1 I, 1 of the surface's own F has gone to a new site, and that state's energy includes this, on which the methods can differ much. With 2 I, 1 of the surface's own F has gone to a new site, and that state's energy includes this, on which the methods can differ much. With a first anionic ligand this site rebuilds locally, which in three cases gained only 0.1 to 0.2 eV in r²SCAN+rVV10. The other methods probably differ mostly over that, and not over the exchange. The vacancy rebuilds likewise. The whole face can rebuild to a lower form. Its own record lists a doubt.", "r²SCAN+rVV10": -0.54, "HSE06-D3(BJ)": -0.84, "rev-vdW-DF2": -0.45, "RPBE": -0.34, "ωB97M-V": -0.54}, {"member": "SrF₂", "note": "[Sr with 1 I] + HI → [Sr with 2 I] + HF. By a learned potential, the surface with 2 I on its Sr atom and 2 F fewer is metastable by about 0.2 eV.", "r²SCAN+rVV10": -0.04, "HSE06-D3(BJ)": -0.32, "rev-vdW-DF2": 0.09, "RPBE": 0.26, "ωB97M-V": -0.09}], "agreement": {"margin": 0.03, "all methods but RPBE": {"on_each_member's_sign": {"agree": 3, "disagree": 2}, "on_each_pair's_order": {"agree": 10, "disagree": 0}}, "all methods": {"on_each_member's_sign": {"agree": 2, "disagree": 3}, "on_each_pair's_order": {"agree": 10, "disagree": 0}}, "HSE06-D3(BJ) against r²SCAN+rVV10": {"on_each_member's_sign": {"agree": 4, "disagree": 0, "too_close_to_tell": 1}, "on_each_pair's_order": {"agree": 10, "disagree": 0}, "mean_difference": -0.288, "mean_absolute_difference_as_percent_of_the_mean_size": 79.1, "mean_absolute_difference_in_changes_between_members_as_percent_of_their_mean_size": 2.3}, "rev-vdW-DF2 against r²SCAN+rVV10": {"on_each_member's_sign": {"agree": 3, "disagree": 1, "too_close_to_tell": 1}, "on_each_pair's_order": {"agree": 10, "disagree": 0}, "mean_difference": 0.098, "mean_absolute_difference_as_percent_of_the_mean_size": 26.9, "mean_absolute_difference_in_changes_between_members_as_percent_of_their_mean_size": 9.9}, "ωB97M-V against r²SCAN+rVV10": {"on_each_member's_sign": {"agree": 4, "disagree": 0, "too_close_to_tell": 1}, "on_each_pair's_order": {"agree": 10, "disagree": 0}, "mean_difference": -0.03, "mean_absolute_difference_as_percent_of_the_mean_size": 8.2, "mean_absolute_difference_in_changes_between_members_as_percent_of_their_mean_size": 6.5}, "RPBE against r²SCAN+rVV10": {"on_each_member's_sign": {"agree": 2, "disagree": 2, "too_close_to_tell": 1}, "on_each_pair's_order": {"agree": 10, "disagree": 0}, "mean_difference": 0.288, "mean_absolute_difference_as_percent_of_the_mean_size": 79.1, "mean_absolute_difference_in_changes_between_members_as_percent_of_their_mean_size": 13.4}}}, {"quantity": "the energy for the atom to leave with its ligands, in eV", "methods_and_checks": ["A model of a step in thermal atomic layer etching. Materials and reagents are varied systematically, so this pair needn't be a known or workable etch. Each value is the energy of its equation's right side less the left, so a large positive one is a very unfavourable step. What isn't in square brackets is a gas. Each gas is the one written molecule, though some would condense or form dimers, as those of Al and Ga do strongly. Plane-wave PAW DFT, with no zero-point terms. Learned potentials proposed the structures, r²SCAN+rVV10 converged them, and any other method is a single point on those. RPBE has no dispersion term, so can put a state that dispersion binds, as it does a large adsorbed molecule, far too high. This sort missed our check against the temperatures at which chlorosilanes and TiCl₄ begin to etch fluoride powders, which tests only an order. Over 17 cases, the energy of an atom's whole removal from one flat face in r²SCAN+rVV10 put 28 of 38 like pairs (74%) in the measured order, where the mark was 75% and chance gives 50%. Those cases rest on seven slabs, and no other ligand or sort of surface was tested. With two or more ligands on the atom, one search alone can miss a far lower form. "], "members": [{"member": "BaF₂", "note": "[Ba with 2 I] → [vacancy] + BaI₂.", "r²SCAN+rVV10": 5.84, "HSE06-D3(BJ)": 6.07, "rev-vdW-DF2": 5.38, "RPBE": 3.81, "ωB97M-V": 6.07}, {"member": "CaF₂", "note": "[Ca with 2 I] → [vacancy] + CaI₂. By a learned potential, the surface with 2 I on its Ca atom and 2 F fewer is metastable by about 0.2 eV.", "r²SCAN+rVV10": 6.14, "HSE06-D3(BJ)": 6.37, "rev-vdW-DF2": 5.53, "RPBE": 3.85, "ωB97M-V": 6.21}, {"member": "CdF₂", "note": "[Cd with 2 I] → [vacancy] + CdI₂.", "r²SCAN+rVV10": 4.55, "HSE06-D3(BJ)": 4.28, "rev-vdW-DF2": 3.64, "RPBE": 1.64, "ωB97M-V": 4.39}, {"member": "PbF₂", "note": "[Pb with 2 I] → [vacancy] + PbI₂. With 2 I, 1 of the surface's own F has gone to a new site, and that state's energy includes this, on which the methods can differ much. With a first anionic ligand this site rebuilds locally, which in three cases gained only 0.1 to 0.2 eV in r²SCAN+rVV10. The other methods probably differ mostly over that, and not over the exchange. The vacancy rebuilds likewise. The whole face can rebuild to a lower form. Its own record lists a doubt.", "r²SCAN+rVV10": 2.73, "HSE06-D3(BJ)": 3.06, "rev-vdW-DF2": 2.63, "RPBE": 1.45, "ωB97M-V": 2.79}, {"member": "SrF₂", "note": "[Sr with 2 I] → [vacancy] + SrI₂. By a learned potential, the surface with 2 I on its Sr atom and 2 F fewer is metastable by about 0.2 eV.", "r²SCAN+rVV10": 6.3, "HSE06-D3(BJ)": 6.51, "rev-vdW-DF2": 5.76, "RPBE": 4.15, "ωB97M-V": 6.38}], "agreement": {"margin": 0.03, "all methods but RPBE": {"on_each_member's_sign": {"agree": 5, "disagree": 0}, "on_each_pair's_order": {"agree": 10, "disagree": 0}}, "all methods": {"on_each_member's_sign": {"agree": 5, "disagree": 0}, "on_each_pair's_order": {"agree": 10, "disagree": 0}}, "HSE06-D3(BJ) against r²SCAN+rVV10": {"on_each_member's_sign": {"agree": 5, "disagree": 0}, "on_each_pair's_order": {"agree": 10, "disagree": 0}, "mean_difference": 0.146, "mean_absolute_difference_as_percent_of_the_mean_size": 5.0, "mean_absolute_difference_in_changes_between_members_as_percent_of_their_mean_size": 14.0}, "rev-vdW-DF2 against r²SCAN+rVV10": {"on_each_member's_sign": {"agree": 5, "disagree": 0}, "on_each_pair's_order": {"agree": 10, "disagree": 0}, "mean_difference": -0.524, "mean_absolute_difference_as_percent_of_the_mean_size": 10.3, "mean_absolute_difference_in_changes_between_members_as_percent_of_their_mean_size": 20.3}, "ωB97M-V against r²SCAN+rVV10": {"on_each_member's_sign": {"agree": 5, "disagree": 0}, "on_each_pair's_order": {"agree": 10, "disagree": 0}, "mean_difference": 0.056, "mean_absolute_difference_as_percent_of_the_mean_size": 2.3, "mean_absolute_difference_in_changes_between_members_as_percent_of_their_mean_size": 9.2}, "RPBE against r²SCAN+rVV10": {"on_each_member's_sign": {"agree": 5, "disagree": 0}, "on_each_pair's_order": {"agree": 10, "disagree": 0}, "mean_difference": -2.13, "mean_absolute_difference_as_percent_of_the_mean_size": 41.7, "mean_absolute_difference_in_changes_between_members_as_percent_of_their_mean_size": 40.3}}}, {"quantity": "the energy of the whole removal from this site, in eV", "methods_and_checks": ["A model of a step in thermal atomic layer etching. Materials and reagents are varied systematically, so this pair needn't be a known or workable etch. Each value is the energy of its equation's right side less the left, so a large positive one is a very unfavourable step. What isn't in square brackets is a gas. Each gas is the one written molecule, though some would condense or form dimers, as those of Al and Ga do strongly. Plane-wave PAW DFT, with no zero-point terms. Learned potentials proposed the structures, r²SCAN+rVV10 converged them, and any other method is a single point on those. RPBE has no dispersion term, so can put a state that dispersion binds, as it does a large adsorbed molecule, far too high. This sort missed our check against the temperatures at which chlorosilanes and TiCl₄ begin to etch fluoride powders, which tests only an order. Over 17 cases, the energy of an atom's whole removal from one flat face in r²SCAN+rVV10 put 28 of 38 like pairs (74%) in the measured order, where the mark was 75% and chance gives 50%. Those cases rest on seven slabs, and no other ligand or sort of surface was tested. With two or more ligands on the atom, one search alone can miss a far lower form. "], "members": [{"member": "BaF₂", "note": "[surface] + 2 HI → [vacancy] + BaI₂ + 2 HF.", "r²SCAN+rVV10": 5.28, "HSE06-D3(BJ)": 4.96, "rev-vdW-DF2": 5.08, "RPBE": 3.79, "ωB97M-V": 5.41}, {"member": "CaF₂", "note": "[surface] + 2 HI → [vacancy] + CaI₂ + 2 HF.", "r²SCAN+rVV10": 5.95, "HSE06-D3(BJ)": 5.64, "rev-vdW-DF2": 5.61, "RPBE": 4.3, "ωB97M-V": 5.97}, {"member": "CdF₂", "note": "[surface] + 2 HI → [vacancy] + CdI₂ + 2 HF.", "r²SCAN+rVV10": 2.28, "HSE06-D3(BJ)": 1.45, "rev-vdW-DF2": 1.44, "RPBE": 0.09, "ωB97M-V": 2.14}, {"member": "PbF₂", "note": "[surface] + 2 HI → [vacancy] + PbI₂ + 2 HF. With a first anionic ligand this site rebuilds locally, which in three cases gained only 0.1 to 0.2 eV in r²SCAN+rVV10. The other methods probably differ mostly over that, and not over the exchange. The vacancy rebuilds likewise. The whole face can rebuild to a lower form. Its own record lists a doubt.", "r²SCAN+rVV10": 1.44, "HSE06-D3(BJ)": 1.52, "rev-vdW-DF2": 2.01, "RPBE": 1.64, "ωB97M-V": 1.54}, {"member": "SrF₂", "note": "[surface] + 2 HI → [vacancy] + SrI₂ + 2 HF.", "r²SCAN+rVV10": 6.0, "HSE06-D3(BJ)": 5.66, "rev-vdW-DF2": 5.74, "RPBE": 4.45, "ωB97M-V": 5.99}], "agreement": {"margin": 0.03, "all methods but RPBE": {"on_each_member's_sign": {"agree": 5, "disagree": 0}, "on_each_pair's_order": {"agree": 8, "disagree": 1, "too_close_to_tell": 1}}, "all methods": {"on_each_member's_sign": {"agree": 5, "disagree": 0}, "on_each_pair's_order": {"agree": 8, "disagree": 1, "too_close_to_tell": 1}}, "HSE06-D3(BJ) against r²SCAN+rVV10": {"on_each_member's_sign": {"agree": 5, "disagree": 0}, "on_each_pair's_order": {"agree": 8, "disagree": 1, "too_close_to_tell": 1}, "mean_difference": -0.344, "mean_absolute_difference_as_percent_of_the_mean_size": 9.0, "mean_absolute_difference_in_changes_between_members_as_percent_of_their_mean_size": 14.5}, "rev-vdW-DF2 against r²SCAN+rVV10": {"on_each_member's_sign": {"agree": 5, "disagree": 0}, "on_each_pair's_order": {"agree": 9, "disagree": 1}, "mean_difference": -0.214, "mean_absolute_difference_as_percent_of_the_mean_size": 10.5, "mean_absolute_difference_in_changes_between_members_as_percent_of_their_mean_size": 23.1}, "ωB97M-V against r²SCAN+rVV10": {"on_each_member's_sign": {"agree": 5, "disagree": 0}, "on_each_pair's_order": {"agree": 9, "disagree": 0, "too_close_to_tell": 1}, "mean_difference": 0.02, "mean_absolute_difference_as_percent_of_the_mean_size": 1.9, "mean_absolute_difference_in_changes_between_members_as_percent_of_their_mean_size": 5.1}, "RPBE against r²SCAN+rVV10": {"on_each_member's_sign": {"agree": 5, "disagree": 0}, "on_each_pair's_order": {"agree": 9, "disagree": 1}, "mean_difference": -1.34, "mean_absolute_difference_as_percent_of_the_mean_size": 33.8, "mean_absolute_difference_in_changes_between_members_as_percent_of_their_mean_size": 38.6}}}, {"quantity": "the energy of the whole removal from the bulk crystal, in eV", "methods_and_checks": ["A model of a step in thermal atomic layer etching. Materials and reagents are varied systematically, so this pair needn't be a known or workable etch. Each value is the energy of its equation's right side less the left, so a large positive one is a very unfavourable step. What isn't in square brackets is a gas. Each gas is the one written molecule, though some would condense or form dimers, as those of Al and Ga do strongly. Plane-wave PAW DFT, with no zero-point terms. Learned potentials proposed the structures, r²SCAN+rVV10 converged them, and any other method is a single point on those. RPBE has no dispersion term, so can put a state that dispersion binds, as it does a large adsorbed molecule, far too high. This sort missed our check against the temperatures at which chlorosilanes and TiCl₄ begin to etch fluoride powders, which tests only an order. Over 17 cases, the energy of an atom's whole removal from one flat face in r²SCAN+rVV10 put 28 of 38 like pairs (74%) in the measured order, where the mark was 75% and chance gives 50%. Those cases rest on seven slabs, and no other ligand or sort of surface was tested. With two or more ligands on the atom, one search alone can miss a far lower form. "], "members": [{"member": "BaF₂", "note": "[Ba's share of the crystal] + 2 HI → BaI₂ + 2 HF.", "r²SCAN+rVV10": 3.33, "HSE06-D3(BJ)": 3.11, "rev-vdW-DF2": 3.27, "RPBE": 2.28, "ωB97M-V": 3.36}, {"member": "CaF₂", "note": "[Ca's share of the crystal] + 2 HI → CaI₂ + 2 HF.", "r²SCAN+rVV10": 4.02, "HSE06-D3(BJ)": 3.75, "rev-vdW-DF2": 3.81, "RPBE": 2.75, "ωB97M-V": 3.91}, {"member": "CdF₂", "note": "[Cd's share of the crystal] + 2 HI → CdI₂ + 2 HF.", "r²SCAN+rVV10": 0.8, "HSE06-D3(BJ)": 0.18, "rev-vdW-DF2": 0.18, "RPBE": -0.82, "ωB97M-V": 0.63}, {"member": "PbF₂", "note": "[Pb's share of the crystal] + 2 HI → PbI₂ + 2 HF. Its own record lists a doubt.", "r²SCAN+rVV10": 1.17, "HSE06-D3(BJ)": 0.78, "rev-vdW-DF2": 0.98, "RPBE": 0.11, "ωB97M-V": 1.17}, {"member": "SrF₂", "note": "[Sr's share of the crystal] + 2 HI → SrI₂ + 2 HF.", "r²SCAN+rVV10": 3.84, "HSE06-D3(BJ)": 3.6, "rev-vdW-DF2": 3.72, "RPBE": 2.69, "ωB97M-V": 3.75}], "agreement": {"margin": 0.03, "all methods but RPBE": {"on_each_member's_sign": {"agree": 5, "disagree": 0}, "on_each_pair's_order": {"agree": 10, "disagree": 0}}, "all methods": {"on_each_member's_sign": {"agree": 4, "disagree": 1}, "on_each_pair's_order": {"agree": 10, "disagree": 0}}, "HSE06-D3(BJ) against r²SCAN+rVV10": {"on_each_member's_sign": {"agree": 5, "disagree": 0}, "on_each_pair's_order": {"agree": 10, "disagree": 0}, "mean_difference": -0.348, "mean_absolute_difference_as_percent_of_the_mean_size": 13.2, "mean_absolute_difference_in_changes_between_members_as_percent_of_their_mean_size": 10.4}, "rev-vdW-DF2 against r²SCAN+rVV10": {"on_each_member's_sign": {"agree": 5, "disagree": 0}, "on_each_pair's_order": {"agree": 10, "disagree": 0}, "mean_difference": -0.24, "mean_absolute_difference_as_percent_of_the_mean_size": 9.1, "mean_absolute_difference_in_changes_between_members_as_percent_of_their_mean_size": 13.3}, "ωB97M-V against r²SCAN+rVV10": {"on_each_member's_sign": {"agree": 5, "disagree": 0}, "on_each_pair's_order": {"agree": 10, "disagree": 0}, "mean_difference": -0.068, "mean_absolute_difference_as_percent_of_the_mean_size": 3.0, "mean_absolute_difference_in_changes_between_members_as_percent_of_their_mean_size": 5.6}, "RPBE against r²SCAN+rVV10": {"on_each_member's_sign": {"agree": 4, "disagree": 1}, "on_each_pair's_order": {"agree": 10, "disagree": 0}, "mean_difference": -1.23, "mean_absolute_difference_as_percent_of_the_mean_size": 46.7, "mean_absolute_difference_in_changes_between_members_as_percent_of_their_mean_size": 14.8}}}, {"quantity": "the energy to take up the last ligand from another reagent, in eV", "methods_and_checks": ["A model of a step in thermal atomic layer etching. Materials and reagents are varied systematically, so this pair needn't be a known or workable etch. Each value is the energy of its equation's right side less the left, so a large positive one is a very unfavourable step. What isn't in square brackets is a gas. Each gas is the one written molecule, though some would condense or form dimers, as those of Al and Ga do strongly. Plane-wave PAW DFT, with no zero-point terms. Learned potentials proposed the structures, r²SCAN+rVV10 converged them, and any other method is a single point on those. RPBE has no dispersion term, so can put a state that dispersion binds, as it does a large adsorbed molecule, far too high. This sort missed our check against the temperatures at which chlorosilanes and TiCl₄ begin to etch fluoride powders, which tests only an order. Over 17 cases, the energy of an atom's whole removal from one flat face in r²SCAN+rVV10 put 28 of 38 like pairs (74%) in the measured order, where the mark was 75% and chance gives 50%. Those cases rest on seven slabs, and no other ligand or sort of surface was tested. With two or more ligands on the atom, one search alone can miss a far lower form. "], "members": [{"member": "BaF₂", "note": "[Ba with 1 I] + SiI₄ → [Ba with 2 I] + SiFI₃.", "r²SCAN+rVV10": -0.75, "HSE06-D3(BJ)": -0.83, "rev-vdW-DF2": -0.56, "RPBE": -0.4, "ωB97M-V": -0.81}, {"member": "CaF₂", "note": "[Ca with 1 I] + SiI₄ → [Ca with 2 I] + SiFI₃. By a learned potential, the surface with 2 I on its Ca atom and 2 F fewer is metastable by about 0.2 eV.", "r²SCAN+rVV10": -0.56, "HSE06-D3(BJ)": -0.65, "rev-vdW-DF2": -0.36, "RPBE": -0.16, "ωB97M-V": -0.6}, {"member": "CdF₂", "note": "[Cd with 1 I] + SiI₄ → [Cd with 2 I] + SiFI₃.", "r²SCAN+rVV10": -1.63, "HSE06-D3(BJ)": -1.72, "rev-vdW-DF2": -1.53, "RPBE": -1.18, "ωB97M-V": -1.63}, {"member": "PbF₂", "note": "[Pb with 1 I] + SiI₄ → [Pb with 2 I] + SiFI₃. With 1 I, 1 of the surface's own F has gone to a new site, and that state's energy includes this, on which the methods can differ much. With 2 I, 1 of the surface's own F has gone to a new site, and that state's energy includes this, on which the methods can differ much. With a first anionic ligand this site rebuilds locally, which in three cases gained only 0.1 to 0.2 eV in r²SCAN+rVV10. The other methods probably differ mostly over that, and not over the exchange. The vacancy rebuilds likewise. The whole face can rebuild to a lower form. Its own record lists a doubt.", "r²SCAN+rVV10": -1.11, "HSE06-D3(BJ)": -1.22, "rev-vdW-DF2": -0.96, "RPBE": -0.82, "ωB97M-V": -1.11}, {"member": "SrF₂", "note": "[Sr with 1 I] + SiI₄ → [Sr with 2 I] + SiFI₃. By a learned potential, the surface with 2 I on its Sr atom and 2 F fewer is metastable by about 0.2 eV.", "r²SCAN+rVV10": -0.61, "HSE06-D3(BJ)": -0.7, "rev-vdW-DF2": -0.41, "RPBE": -0.22, "ωB97M-V": -0.67}], "agreement": {"margin": 0.03, "all methods but RPBE": {"on_each_member's_sign": {"agree": 5, "disagree": 0}, "on_each_pair's_order": {"agree": 10, "disagree": 0}}, "all methods": {"on_each_member's_sign": {"agree": 5, "disagree": 0}, "on_each_pair's_order": {"agree": 10, "disagree": 0}}, "HSE06-D3(BJ) against r²SCAN+rVV10": {"on_each_member's_sign": {"agree": 5, "disagree": 0}, "on_each_pair's_order": {"agree": 10, "disagree": 0}, "mean_difference": -0.092, "mean_absolute_difference_as_percent_of_the_mean_size": 9.9, "mean_absolute_difference_in_changes_between_members_as_percent_of_their_mean_size": 2.3}, "rev-vdW-DF2 against r²SCAN+rVV10": {"on_each_member's_sign": {"agree": 5, "disagree": 0}, "on_each_pair's_order": {"agree": 10, "disagree": 0}, "mean_difference": 0.168, "mean_absolute_difference_as_percent_of_the_mean_size": 18.0, "mean_absolute_difference_in_changes_between_members_as_percent_of_their_mean_size": 9.5}, "ωB97M-V against r²SCAN+rVV10": {"on_each_member's_sign": {"agree": 5, "disagree": 0}, "on_each_pair's_order": {"agree": 10, "disagree": 0}, "mean_difference": -0.032, "mean_absolute_difference_as_percent_of_the_mean_size": 3.4, "mean_absolute_difference_in_changes_between_members_as_percent_of_their_mean_size": 6.8}, "RPBE against r²SCAN+rVV10": {"on_each_member's_sign": {"agree": 5, "disagree": 0}, "on_each_pair's_order": {"agree": 10, "disagree": 0}, "mean_difference": 0.376, "mean_absolute_difference_as_percent_of_the_mean_size": 40.3, "mean_absolute_difference_in_changes_between_members_as_percent_of_their_mean_size": 14.0}}}, {"quantity": "the energy of the whole removal from this site by that reagent, in eV", "methods_and_checks": ["A model of a step in thermal atomic layer etching. Materials and reagents are varied systematically, so this pair needn't be a known or workable etch. Each value is the energy of its equation's right side less the left, so a large positive one is a very unfavourable step. What isn't in square brackets is a gas. Each gas is the one written molecule, though some would condense or form dimers, as those of Al and Ga do strongly. Plane-wave PAW DFT, with no zero-point terms. Learned potentials proposed the structures, r²SCAN+rVV10 converged them, and any other method is a single point on those. RPBE has no dispersion term, so can put a state that dispersion binds, as it does a large adsorbed molecule, far too high. This sort missed our check against the temperatures at which chlorosilanes and TiCl₄ begin to etch fluoride powders, which tests only an order. Over 17 cases, the energy of an atom's whole removal from one flat face in r²SCAN+rVV10 put 28 of 38 like pairs (74%) in the measured order, where the mark was 75% and chance gives 50%. Those cases rest on seven slabs, and no other ligand or sort of surface was tested. With two or more ligands on the atom, one search alone can miss a far lower form. "], "members": [{"member": "BaF₂", "note": "[surface] + 2 SiI₄ → [vacancy] + BaI₂ + 2 SiFI₃.", "r²SCAN+rVV10": 4.13, "HSE06-D3(BJ)": 4.21, "rev-vdW-DF2": 4.08, "RPBE": 2.83, "ωB97M-V": 4.26}, {"member": "CaF₂", "note": "[surface] + 2 SiI₄ → [vacancy] + CaI₂ + 2 SiFI₃.", "r²SCAN+rVV10": 4.81, "HSE06-D3(BJ)": 4.89, "rev-vdW-DF2": 4.61, "RPBE": 3.34, "ωB97M-V": 4.82}, {"member": "CdF₂", "note": "[surface] + 2 SiI₄ → [vacancy] + CdI₂ + 2 SiFI₃.", "r²SCAN+rVV10": 1.13, "HSE06-D3(BJ)": 0.7, "rev-vdW-DF2": 0.44, "RPBE": -0.87, "ωB97M-V": 0.99}, {"member": "PbF₂", "note": "[surface] + 2 SiI₄ → [vacancy] + PbI₂ + 2 SiFI₃. With a first anionic ligand this site rebuilds locally, which in three cases gained only 0.1 to 0.2 eV in r²SCAN+rVV10. The other methods probably differ mostly over that, and not over the exchange. The vacancy rebuilds likewise. The whole face can rebuild to a lower form. Its own record lists a doubt.", "r²SCAN+rVV10": 0.29, "HSE06-D3(BJ)": 0.77, "rev-vdW-DF2": 1.01, "RPBE": 0.67, "ωB97M-V": 0.39}, {"member": "SrF₂", "note": "[surface] + 2 SiI₄ → [vacancy] + SrI₂ + 2 SiFI₃.", "r²SCAN+rVV10": 4.86, "HSE06-D3(BJ)": 4.92, "rev-vdW-DF2": 4.74, "RPBE": 3.48, "ωB97M-V": 4.84}], "agreement": {"margin": 0.03, "all methods but RPBE": {"on_each_member's_sign": {"agree": 5, "disagree": 0}, "on_each_pair's_order": {"agree": 8, "disagree": 1, "too_close_to_tell": 1}}, "all methods": {"on_each_member's_sign": {"agree": 4, "disagree": 1}, "on_each_pair's_order": {"agree": 8, "disagree": 1, "too_close_to_tell": 1}}, "HSE06-D3(BJ) against r²SCAN+rVV10": {"on_each_member's_sign": {"agree": 5, "disagree": 0}, "on_each_pair's_order": {"agree": 8, "disagree": 1, "too_close_to_tell": 1}, "mean_difference": 0.054, "mean_absolute_difference_as_percent_of_the_mean_size": 7.4, "mean_absolute_difference_in_changes_between_members_as_percent_of_their_mean_size": 14.4}, "rev-vdW-DF2 against r²SCAN+rVV10": {"on_each_member's_sign": {"agree": 5, "disagree": 0}, "on_each_pair's_order": {"agree": 9, "disagree": 1}, "mean_difference": -0.068, "mean_absolute_difference_as_percent_of_the_mean_size": 11.7, "mean_absolute_difference_in_changes_between_members_as_percent_of_their_mean_size": 23.2}, "ωB97M-V against r²SCAN+rVV10": {"on_each_member's_sign": {"agree": 5, "disagree": 0}, "on_each_pair's_order": {"agree": 9, "disagree": 0, "too_close_to_tell": 1}, "mean_difference": 0.016, "mean_absolute_difference_as_percent_of_the_mean_size": 2.6, "mean_absolute_difference_in_changes_between_members_as_percent_of_their_mean_size": 5.1}, "RPBE against r²SCAN+rVV10": {"on_each_member's_sign": {"agree": 4, "disagree": 1}, "on_each_pair's_order": {"agree": 9, "disagree": 1}, "mean_difference": -1.15, "mean_absolute_difference_as_percent_of_the_mean_size": 42.9, "mean_absolute_difference_in_changes_between_members_as_percent_of_their_mean_size": 38.5}}}]}